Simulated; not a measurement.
{"formula": "Ni4AuSe8", "space_group": "F-43m", "property": "relaxed structure and formation energy", "method": {"name": "r²SCAN", "program": "dft", "known_error": "On compounds other than oxides and halides in our tests, it missed measured formation enthalpies by 0.06 eV per atom and volumes by 1.6% on average. Its competing phases and elements may have used any of our builds. Put on one zero, their energies agreed within 0.13 meV per atom in nine of ten, but about one magnetic run in fifty ended in another state."}, "notes": ["A learned potential took the relaxation's first steps, and DFT finished it. No distortion of lower symmetry was looked for, except any that an order of spins or orbitals brings, so the crystal may be unstable against one.", "The values with spin–orbit coupling rest on a further run, with no atom moved. All the others leave it out.", "The hull is built from a list of measured and predicted phases of these elements, in the same method. Most of those were relaxed by a learned potential and then loosely by DFT, which in a few left the potential's cell as it was.", "In our tests the cohesive energies of 22 transition metals missed by 0.4 eV per atom on average, and a compound carries its elements' errors in proportion.", "The states at the Fermi level are averaged over about 0.1 eV.", "A label such as Se1 counts that element's sites, in the structure's order.", "The formation energy is relative to ferromagnetic fcc Ni, fcc Au and trigonal Se.", "Our list of phases has no other structure of this formula, so none was compared."], "values": {"formation_energy_eV_per_atom": -0.262, "energy_above_hull_meV_per_atom": 45, "cohesive_energy_eV_per_atom": 3.51, "band_gap_eV": 0.0, "states_at_fermi_level_per_eV_per_atom": 0.63, "unenhanced_sommerfeld_coefficient_mJ_per_K2_per_mol_of_atoms": 1.48, "density_g_per_cm3": 6.76, "volume_Å3_per_atom": 20.11, "magnetic_order": "none", "formation_energy_with_spin_orbit_eV_per_atom": -0.264, "band_gap_with_spin_orbit_eV": 0.0, "states_at_fermi_level_with_spin_orbit_per_eV_per_atom": 0.63, "dimensions_of_bonding": 3, "is_polar": false, "nearest_neighbours_Å": {"Ni–Se": 2.38, "Au–Se": 2.49}, "neighbours": {"Ni": "6 Se (3 at 2.38 and 3 at 2.42 Å) [NiSe₆ octahedron, angles 80 to 97°]", "Au": "4 Se at 2.49 Å [AuSe₄ tetrahedron]", "Se1": "3 Ni at 2.42 Å and 1 Au at 2.49 Å", "Se2": "3 Ni at 2.38 Å"}, "shortest_distances_of_other_pairs_Å": {"Ni–Ni": 3.49}, "lowest_mixture_of_other_formulas": [{"formula": "NiSe2", "space_group": "Pa-3", "share_of_atoms": 0.577, "formation_energy_eV_per_atom": -0.325, "structure_is_from": "the Materials Project"}, {"formula": "Ni3Se4", "space_group": "Fd-3m", "share_of_atoms": 0.269, "formation_energy_eV_per_atom": -0.368, "structure_is_from": "the Materials Project"}, {"formula": "AuSe", "space_group": "C2/m", "share_of_atoms": 0.154, "formation_energy_eV_per_atom": -0.132, "structure_is_from": "the Materials Project"}], "energy_above_that_mixture_meV_per_atom": 45}, "structure": {"cell": {"a": 10.15}, "sites": [["Ni", "16e", 0.3785, 0.3785, 0.3785], ["Au", "4a", 0, 0, 0], ["Se", "16e", 0.1417, 0.1417, 0.1417], ["Se", "16e", 0.6129, 0.6129, 0.6129]], "relaxed_in": "r²SCAN", "before_relaxation": {"source": "a calculated one from the Alexandria database", "space_group": "F-43m", "cell": {"a": 10.258}, "sites": [["Ni", "16e", 0.3784, 0.3784, 0.3784], ["Au", "4a", 0, 0, 0], ["Se", "16e", 0.1425, 0.1425, 0.1425], ["Se", "16e", 0.6116, 0.6116, 0.6116]]}}, "notes_on_the_results": {"notes": ["Through its 6 Se, Ni shares edges with 6 Ni, and corners with 3 Au. Through its 4 Se, Au shares corners with 12 Ni.", "No lower state came from starting with parallel or opposed spins."]}, "run_times": {"relaxation_and_ground_state": ["The learned potential PET-OMat, first guess at the structure, which DFT may not use (13 atoms): 8 s on 4 vCPUs (Intel Xeon).", "r²SCAN single point, 8 runs (13 atoms): from 13 s (128 k-points, light settings) to 62 s (5×5×5 k-mesh, spin-polarised, light settings) on 4 vCPUs (AMD EPYC), summing to 3.7 min.", "r²SCAN single point, 3 runs (26 atoms, 64 k-points, spin-polarised, light settings): 18 to 36 s each on 16 vCPUs (AMD EPYC), summing to 78 s.", "r²SCAN relaxation (13 atoms, 6×6×6 k-mesh, 5 steps): 14 s on 16 vCPUs (AMD EPYC).", "r²SCAN single point with band energies (13 atoms, 6×6×6 k-mesh, bands at 47 k-points): 36 s on 4 vCPUs (AMD EPYC).", "r²SCAN single point with density of states (13 atoms, 4×4×4 k-mesh, 8×8×8 k-mesh for the density of states): 23 s on 4 vCPUs (AMD EPYC).", "r²SCAN+SOC single point with density of states (13 atoms, 4×4×4 k-mesh, 8×8×8 k-mesh for the density of states): 20 s on 16 vCPUs (AMD EPYC).", "Together these used 49 vCPU-minutes."]}}